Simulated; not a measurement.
{"fragment": "Cl", "formula": "Cl", "covered_by": "I*, 6 in the cell, or 5.8 a nm²", "face": "Ir(111)", "about": "Part of a network of reactions for the thermal atomic layer deposition of Ir on itself. The slab was cut from the crystal at rev-vdW-DF2's lattice (a = 3.859 Å), and is 11.1 Å thick, with its lowest 67% of atoms held. In rev-vdW-DF2's tests of this slab with Cl, CO and an adatom, a finer k-mesh than the energies' moved an energy of adsorption by up to 0.02 eV (1.0%), a wider cell (where the site was the same) by 0.05 eV (2.3%), and more held layers by 0.06 eV (2.9%), where the percentages are of those energies' mean size.", "method": "Plane-wave PAW DFT in our DFT code. rev-vdW-DF2 made the structures and vibrations, from starts that learned potentials proposed, and r²SCAN+rVV10, optB88-vdW and RPBE are single points on those structures. optB88-vdW is close kin to rev-vdW-DF2, so their agreement shows little. RPBE has no dispersion, so it binds large fragments too weakly, to the slab and to each other. A star marks what is adsorbed. Energies are electronic, with no zero-point energy unless they say so. PET-MAD ran with D3 dispersion. The slab is Ir96, with its lowest 64 atoms held, in a cell of 1.03 nm² by 27.5 Å, with a dipole correction. Its k-mesh is 2×2 shifted for structures and 3×3 shifted for energies, which are extrapolated from a Gaussian smearing of 0.2 eV. Each energy had a search for lower electronic states. rev-vdW-DF2's also tested for a magnet, and the other methods have spin only where it found one. In a bond or a structure the slab's atoms are marked (s) and the layer's (l), and z is from the slab's highest atom under the layer alone. Atoms count as bonded within 1.22 times the sum of their covalent radii plus 0.1 Å, and hollows of different stacking aren't told apart. Wavenumbers are with the slab held still, so by the reduced mass the stretch of a bond to one of its atoms is too low, by up to about half where that atom is much the lighter. The layer is held still too, so the stretch of a heavy atom's bond to one of its light atoms can be several times too low. The layer's copies are spectators, and whatever the equation names is added to them. Every structure has that same count, which stay whole on the slab but are arranged anew, and its energy is taken against the layer alone, as its own search arranged it, which needn't be the lowest way. What is added can squeeze the spectators into the rest of a small cell, which can cost more than on a wide face at this coverage. Only a metal atom that is added, bare or in a complex, may bond to spectators, and not if one of its ligands is their like. Any other bond to one counts as another species, and so as another step. Whether such a layer would form, or last at a process's temperature, isn't tested here.", "the_layer_alone_in_rev-vdW-DF2": {"copies_by_their_bonds": {"I to 3 Ir": 4, "I to 2 Ir": 1, "I to 1 Ir": 1}}, "known_errors": ["Against 9 binding energies of H, O and small molecules on Ru, Rh and Ir, derived from measurements, the mean absolute error was 0.33 eV (29% of the mean size) in rev-vdW-DF2, 0.49 (43%) in r²SCAN+rVV10, 0.33 (29%) in optB88-vdW and 0.29 (25%) in RPBE. In rev-vdW-DF2, all of them were too strong. RPBE's error is mostly that of NH₃ and two alkanes, which it binds too weakly or not at all. In rev-vdW-DF2, 7 differences between them of over 0.2 eV (0.61 on average) were 25% off, and 100% had the right sign. So rev-vdW-DF2 missed our pass mark (0.2 eV and 25%, with differences under 50% off and 85% right in sign). Trends between faces are barely tested. No measured case had a halogen, a precursor or a large ligand, or was on Mo or a compound.", "That check is of clean faces. Among spectators only two values were checked, water's binding among O on Ru and CO's barrier to burning among O on Rh (with 0.44 of a layer, against the measured 0.5), and the mean absolute error was 0.18 eV (20% of the mean size) in rev-vdW-DF2, 0.33 (37%) in r²SCAN+rVV10, 0.18 (21%) in optB88-vdW and 0.27 (30%) in RPBE. These are too few for a pass.", "A lower arrangement may exist. A fragment that is no step's reactant has seldom had such a start.", "Of 161 random states and tops on covered faces, a search twice as long from another seed found one lower by over 0.1 eV for 29 (18%), by 1.12 eV at most, and only a higher one for 25. It found one for 1 of the 2 that had none.", "In 14 random cases with no spin in the narrower cells, VASP's r²SCAN+rVV10 gave the saddles' heights over their two ends within 0.008 eV of this program's on average (1.0% of their mean size), and 0.04 eV at worst."], "search": "The learned potential PET-MAD relaxed 56 starts, and then 32 changes to the lowest. Another learned potential relaxed the lowest again. DFT relaxed 5 of the proposed structures.", "reaction": "Cl(g) → Cl*", "its_energy_eV": {"covered": {"rev-vdW-DF2": -3.09, "r²SCAN+rVV10": -3.21, "optB88-vdW": -3.06, "RPBE": -2.36, "range": "0.85 eV, 29% of their mean size (0.15 eV without RPBE)", "signs": "agree"}, "clean": {"rev-vdW-DF2": -3.22, "r²SCAN+rVV10": -3.4, "optB88-vdW": -3.12, "RPBE": -2.56}}, "rise_from_the_clean_face_eV": {"rev-vdW-DF2": 0.13, "r²SCAN+rVV10": 0.19, "optB88-vdW": 0.05, "RPBE": 0.2, "range": "0.15 eV, 105% of their mean size (0.14 eV without RPBE)", "signs": "agree"}, "in_rev-vdW-DF2": {"bonded": "Cl to 1 Ir", "bonded_on_the_clean_face": "Cl to 3 Ir", "bonds_to_the_slab_Å": {"Cl1–Ir(s)": [2.36]}, "bader_charge_e": -0.47, "work_function_eV": {"the_layer_alone": 4.55, "with_it": 4.72}, "wavenumbers_cm-1": "107 120 258", "to_the_nearest_spectators_Å": ["Cl1–I(l) 3.44", "Cl1–I(l) 3.75", "Cl1–I(l) 3.98"], "structure_Å": "Cl1 0.00 0.00 2.32; Ir(s) -0.12 0.14 -0.03; I(l) -2.96 1.75 2.10; I(l) 0.59 3.71 2.25; I(l) 2.60 -3.01 2.11"}, "run_times": ["a search for a fragment's layers with the learned potential PET-MAD (106 atoms): 1,643 s on 16 vCPUs (AMD EPYC).", "anneals by molecular dynamics, and relaxations with a learned potential, and not DFT (102 atoms): 94 s on one shared H100.", "relaxations with a learned potential, and not DFT, 2 runs (102 to 103 atoms): 1 s each on one shared H100.", "rev-vdW-DF2 relaxation of a slab in our DFT code, 9 runs (102 to 103 atoms): 104 to 222 s each on 16 vCPUs (AMD EPYC, Intel Xeon).", "rev-vdW-DF2 single point on a slab in our DFT code, with a search for lower electronic states, 3 runs (102 to 103 atoms): 68 to 1,143 s each on 16 vCPUs (AMD EPYC, Intel Xeon).", "a search for a fragment's poses with the learned potential PET-MAD (97 atoms): 55 s on 16 vCPUs (AMD EPYC).", "a search for a fragment's poses among spectators with the learned potential PET-MAD (103 atoms): 202 s on 16 vCPUs (AMD EPYC).", "r²SCAN+rVV10 single point on a slab in our DFT code, with a search for lower electronic states, 2 runs (102 to 103 atoms): 312 to 894 s each on 16 vCPUs (AMD EPYC, Intel Xeon).", "optB88-vdW single point on a slab in our DFT code, with a search for lower electronic states, 2 runs (102 to 103 atoms): 108 to 202 s each on 16 vCPUs (AMD EPYC, Intel Xeon).", "RPBE single point on a slab in our DFT code, with a search for lower electronic states, 2 runs (102 to 103 atoms): 91 to 200 s each on 16 vCPUs (AMD EPYC, Intel Xeon).", "rev-vdW-DF2 force constants of an adsorbate by finite differences in our DFT code (103 atoms): 306 s on 16 vCPUs (AMD EPYC)."]}